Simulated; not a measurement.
{"formula": "TlAsS2", "space_group": "P2_1/c", "property": "the gap and the moments in HISS, a hybrid with two range separations", "method": {"name": "a middle-range hybrid, starting from the crystal as relaxed in r²SCAN+rVV10", "program": "dft", "run_in": "HISS", "in_general": "HISS has exact exchange only at middle range (Lucero et al., 2012). Spin–orbit coupling and zero-point motion are left out. Allowing for those, in our tests it usually beat HSE06 in main-group semiconductors above 1.5 eV (tetrahedral ones mostly within 0.3), copper and silver halides, and wide-gap ionic crystals, though there it stays too narrow. Narrower gaps were too wide, and transition-metal oxides' by up to 3 eV. The DFT code gives the levels and the moments, and our own scripts find the band edges among them.", "caveats": ["Spin–orbit coupling, which is left out, may narrow this gap. In our tests on 202 insulators with thallium, pooled over methods from PBE and r²SCAN to hybrids and G₀W₀, it took 0.15 eV off the gap in the median, and up to 1.0.", "The authors of HISS fitted its three parameters partly to the band gaps of a small set of solids, and this crystal may have been among them."]}, "notes": ["The DFT code calculated the crystal as relaxed in r²SCAN+rVV10, with no atom moved, in HISS, which has exact exchange only at middle range, on PBE: at most 36%, where two electrons are 0.8 Å apart, and none where they meet or are far apart."], "values": {"band_gap_by_HISS_in_eV": 2.4, "excess_of_the_least_direct_gap_over_the_band_gap_by_HISS_in_eV": 0.24}, "structure": {"cell": {"a": 6.097, "b": 11.36, "c": 12.3, "beta": 104.65}, "sites": [["Tl", "4e", 0.165, 0.1864, 0.0539], ["Tl", "4e", 0.2677, 0.5572, 0.8992], ["As", "4e", 0.2244, 0.6648, 0.1941], ["As", "4e", 0.4635, 0.0886, 0.8632], ["S", "4e", 0.1874, 0.5577, 0.6497], ["S", "4e", 0.2679, 0.0388, 0.681], ["S", "4e", 0.2788, 0.6851, 0.3754], ["S", "4e", 0.421, 0.2109, 0.3319]], "relaxed_in": "r²SCAN+rVV10", "starting_structure": "a measured one from the Crystallography Open Database"}, "notes_on_the_results": {"notes": ["Band gap (HISS): 2.40 eV, indirect, from a point near k = (0.42, 0.04, −0.42) to Γ. The least direct gap is 2.63 eV, at a point near k = (0.43, 0.02, 0.16). Spin–orbit coupling, which is left out, may narrow this gap. In our tests on 202 insulators with thallium, pooled over methods from PBE and r²SCAN to hybrids and G₀W₀, it took 0.15 eV off the gap in the median, and up to 1.0. r²SCAN+rVV10's own gap is 1.74 eV, and its least direct gap is 1.91 eV. Here k is in the reciprocal axes of the conventional cell."]}, "run_times": {"this_calculation": ["HISS single point with band energies (32 atoms, 12 k-points, bands at 10 k-points): 8.2 min on 32 vCPUs (AMD EPYC)."]}}